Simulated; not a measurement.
{"formula": "AcZnPuO6", "space_group": "P312", "property": "orbital make-up of the electronic states", "method": {"name": "r²SCAN+U (U = 1 eV on Pu), with Löwdin's projections of the states", "program": "dft", "known_error": "We haven't tested it with a U on an f shell, and without a U another choice of orbitals often changes a share by 10 to 60% of itself, and typically moves a centre by 0.1 eV, or by 0.3 for an early metal's d and 0.7 for a metal's p."}, "notes": ["The DFT code projects the states on free atoms' orbitals, made orthogonal by Löwdin's method, and our own script averages over energy, so counts and shares are approximate.", "A shell's centre is the mean energy of the middle 80% of its filled states, over all its element's atoms, and its marks are the means around their 10% and 90% points. Its count includes its share of the bonds, so a formally empty shell has one too.", "What a shell has below the lowest energy that is counted, as in the 2s bands of N, O and F, is left out, so its count can be short.", "In our tests against measurement (in arXiv:1505.05245 and arXiv:2007.11150), r²SCAN put the d states of Zn and Cd 1.6 to 3.2 eV too high.", "Energies are from the valence-band top, and states are counted down to −12 eV, or −17 for Zn 3d. A shell may have gaps between its marks, so its centre is a mean and needn't be a level. Weight in a distant band can pull a mark far out, and the centre too.", "The U lowers the filled states of the shell that it acts on and raises the empty ones, so these figures depend on its size.", "In reality the 5f states of Pu are much changed by spin–orbit coupling and by correlation, which are left out, so their figures are only a rough guide.", "The shares of the highest filled and the lowest empty state are means over any states that are degenerate with them. Those within 0.3 eV can differ, since a flatter band nearby can outweigh that state.", "The rest of the states lies in shells that aren't named, such as most elements' outer s, or in no orbital, as between the atoms. Most metals' empty p shells aren't projected on, so their neighbours' counts and shares take in part of that weight.", "The d shells of Ac and Pu are wide enough to take in part of the neighbours' states, so their weight in the filled states can be too high.", "The f shell of Ac is empty in the free atom, so its count is mixed in from other states, and its weight in the filled states depends much on the projection.", "The remaining notes are on the crystal's structure and ground state.", "With spin–orbit coupling a gap in r²SCAN+U is usually too narrow, so it needn't be nearer the real one than the gap without.", "r²SCAN+U can choose the wrong magnetic order, or give one to a crystal that really has none."], "caution": "The crystal's structure or ground state is in some doubt; see the notes after the results.", "values": {"filled_shells": {"Zn 3d": {"electrons_per_atom": 9.9, "centre_eV": -4.45, "lower_mark_eV": -5.0, "upper_mark_eV": -2.1}, "Ac 6d": {"electrons_per_atom": 0.9, "centre_eV": -2.68, "lower_mark_eV": -4.5, "upper_mark_eV": -0.8}, "Ac 5f": {"electrons_per_atom": 0.4, "centre_eV": -2.02, "lower_mark_eV": -4.2, "upper_mark_eV": -0.5}, "Pu 6d": {"electrons_per_atom": 1.6, "centre_eV": -3.64, "lower_mark_eV": -5.0, "upper_mark_eV": -2.2}, "Pu 5f": {"electrons_per_atom": 4.7, "centre_eV": -2.02, "lower_mark_eV": -3.4, "upper_mark_eV": -0.9}, "O 2p": {"electrons_per_atom": 4.6, "centre_eV": -2.21, "lower_mark_eV": -4.4, "upper_mark_eV": -0.5}}, "shares_within_0.3_eV_of_the_valence_band_top_percent": {"O 2p": 80, "Zn 3d": 9, "Pu 5f": 4, "Ac 5f": 1, "Ac 6d": 1, "the rest": 6}, "shares_within_0.3_eV_of_the_conduction_band_bottom_percent": {"Pu 5f": 77, "O 2p": 18, "Ac 6d": 1, "the rest": 3}, "shares_of_the_highest_filled_state_percent": {"O 2p": 79, "Zn 3d": 9, "Pu 5f": 4, "Ac 6d": 1, "the rest": 6}, "shares_of_the_lowest_empty_state_percent": {"Pu 5f": 83, "O 2p": 10, "Ac 6d": 2, "the rest": 5}, "other_spins_edge_below_the_valence_band_top_eV": 0.01, "other_spins_edge_above_the_conduction_band_bottom_eV": 0.24, "top_and_bottom_have_opposite_spins": false}, "structure": {"cell": {"a": 5.362, "c": 5.458}, "sites": [["Zn", "1a", 0, 0, 0], ["Ac", "1d", "1/3", "2/3", 0.5], ["Pu", "1e", "2/3", "1/3", 0], ["O", "6l", 0.3484, 0.0386, 0.2092]], "relaxed_in": "r²SCAN+U (U = 1 eV on Pu)", "starting_structure": "a calculated one from the Alexandria database"}, "ground_state": {"method": "r²SCAN+U", "program": "dft", "energy_above_hull_meV_per_atom": 90, "magnetic_order": "ferromagnetic", "kind_of_order_is_decided_in_this_method": false}, "notes_on_the_results": {"notes": ["The remaining notes are on the crystal's structure and ground state.", "The ground state's moments on plutonium are the spins alone, without the orbital moments that spin–orbit coupling brings. The real moments on plutonium, and their order, may be quite different, or they may vanish.", "The magnetic order is undecided, since the lowest states are too close to rank with confidence.", "The gap depends on the order: in r²SCAN+U and on the same k-points, another state, with opposed spins and no net moment, has a gap that is 0.06 eV wider.", "The electrons with a U may settle in several states, and this is the lowest that a search found in this cell."]}, "run_times": {"this_property": ["r²SCAN+U single point with density of states (9 atoms, 180 k-points, 1,440-point k-mesh for the density of states, spin-polarised): 77 s on 16 vCPUs (Intel Xeon)."]}}